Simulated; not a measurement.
{"material": "amorphous Ta₆₈B₃₂", "nominal_atomic_percent": {"B": 32.0, "Ta": 68.0}, "how_its_cells_were_made": "The learned potential PET-MAD-S 1.6 cooled 6 melts of about 100 atoms (starting temperature 4500 K) at 120 K/ps, with its pressure corrected to DFT's, to 45% of their starting temperature, and then to 300 K in a few ps. VASP, in r²SCAN at one k-point, without spin, then relaxed each glass's atoms and volume at 0 K. So fast a quench leaves more disorder than a real glass has, and the composition may really crystallise or unmix.", "cell": "Number 5 of 6. One cell's values scatter about the glass's.", "atoms_in_the_cell": {"B": 32, "Ta": 68}, "structure": {"method": "A learned potential's quench, relaxed in r²SCAN by VASP.", "cubic_cell_side_angstrom": 11.305, "positions_angstrom": {"B": [[0.61, 1.03, 6.06], [9.99, 0.89, 0.8], [1.78, 5.23, 6.92], [6.77, 8.66, 5.11], [9.55, 6.22, 6.81], [10.19, 2.45, 1.87], [3.66, 8.02, 1.03], [9.67, 8.47, 1.71], [2.04, 2.03, 5.47], [0.53, 7.86, 4.49], [10.42, 3.6, 8.53], [3.97, 10.96, 2.78], [4.5, 7.89, 2.5], [4.06, 4.99, 0.23], [5.6, 7.33, 8.38], [10.14, 8.15, 3.51], [0.77, 6.89, 9.19], [4.2, 3.93, 1.83], [5.86, 2.82, 9.14], [9.34, 4.14, 1.5], [3.97, 10.9, 5.95], [6.06, 10.57, 8.84], [2.32, 10.91, 2.11], [4.0, 7.27, 4.14], [7.58, 1.84, 6.9], [6.54, 9.86, 10.34], [0.46, 5.31, 11.14], [3.3, 4.8, 9.87], [9.04, 1.07, 10.47], [9.12, 10.06, 6.67], [5.12, 2.74, 2.75], [10.2, 5.42, 0.5]], "Ta": [[3.31, 3.68, 6.55], [8.99, 3.78, 6.68], [10.6, 3.15, 10.91], [6.9, 4.4, 2.39], [0.12, 1.91, 3.94], [5.61, 3.28, 0.17], [9.06, 0.64, 3.1], [3.76, 2.49, 9.4], [1.25, 4.38, 8.94], [5.43, 5.3, 9.46], [7.61, 5.42, 5.06], [0.92, 1.36, 1.45], [2.54, 0.65, 7.33], [3.75, 1.23, 1.16], [1.59, 1.09, 10.09], [0.39, 7.09, 6.93], [9.3, 3.53, 3.77], [9.61, 8.36, 8.51], [3.98, 11.0, 9.83], [2.18, 9.7, 0.29], [0.31, 4.44, 2.26], [2.36, 6.64, 10.91], [8.07, 2.95, 9.22], [2.39, 8.83, 5.83], [10.54, 5.86, 4.59], [8.0, 9.31, 3.08], [9.58, 1.08, 5.94], [7.61, 6.09, 7.92], [6.25, 0.59, 2.51], [5.3, 6.9, 6.12], [4.83, 4.63, 4.34], [8.0, 5.08, 11.11], [7.04, 8.97, 7.53], [2.14, 0.02, 4.31], [6.29, 7.07, 3.45], [3.18, 6.58, 8.08], [2.23, 3.65, 0.37], [7.22, 10.95, 5.38], [5.53, 1.0, 7.5], [10.85, 1.55, 8.3], [0.44, 3.54, 6.27], [5.42, 9.67, 1.18], [0.44, 7.2, 2.12], [4.92, 9.6, 4.3], [11.1, 10.17, 1.99], [10.87, 10.75, 10.38], [10.83, 10.08, 4.78], [8.42, 10.33, 0.47], [7.5, 7.77, 10.31], [8.88, 8.02, 5.51], [6.1, 3.8, 6.99], [4.41, 1.47, 4.72], [4.43, 9.36, 7.52], [2.57, 3.22, 3.44], [5.63, 6.5, 0.78], [1.83, 9.0, 8.98], [4.56, 8.33, 10.14], [2.46, 8.77, 3.03], [10.03, 5.62, 9.25], [10.72, 7.86, 11.0], [0.01, 10.37, 7.42], [6.37, 0.84, 10.56], [6.99, 2.43, 4.62], [2.08, 6.04, 4.82], [8.35, 11.27, 8.5], [3.2, 5.96, 2.25], [8.94, 6.41, 2.29], [8.09, 2.26, 0.96]]}}, "density": {"method": "The volume that VASP's r²SCAN gave after the learned potential's quench.", "known_error": "Against 31 measured amorphous metals it was 3% high on average, and its root-mean-square error in a change was 9%.", "g_per_cm3": 14.5}, "resistivity": {"method": "Calculated by the Kubo–Greenwood formula, in r²SCAN without spin, by our plane-wave PAW DFT code, at 500 eV on a shifted 3×3×3 mesh. The formula's delta function is broadened to a half-width of 0.1 eV at 1/e of its height. The conductivity is averaged over the axes. The structure is VASP's relaxed one, with no thermal motion, so the temperature enters only by the Fermi function. Spin–orbit coupling, localisation beyond the cell, and a real sample's impurities, voids and surfaces are left out.", "known_error": "It narrowly missed our bar on 93 measured amorphous metals with under 40% of Mn, Fe and Co. It was about 10% low on average, and the root-mean-square error of the logarithm was 26% (32% among films), against 53% for one constant. By a split made afterwards, the 71 that are based on transition metals give 21% against 28%, with 83% of clearly different pairs in the right order, where our bar is 85%. All ten that measure over 300 µΩ cm came out at 0.4 to 0.7 of that. Only one of the 93 held nitrogen, and none was a boride or phosphide of an early transition metal.", "at_300_k_microohm_cm": 180.0, "at_other_broadenings_microohm_cm": {"0.05 eV": 185.0, "0.2 eV": 176.0, "0.4 eV": 176.0}, "notes_on_the_results": {"cautions": ["Among the checked alloys that were calculated at 100 to 200 µΩ cm, one constant did as well as this method (22%), so a small difference from another such alloy may not be real."]}}, "density_of_states": {"method": "Our sums over the same levels, in r²SCAN without spin, by our plane-wave PAW DFT code, each broadened by exp(−x²/s²) with s = 0.15 eV, and counting both spins.", "known_error": "It wasn't checked against measurements. A measured Sommerfeld coefficient is larger than the bare one, by the electrons' coupling to vibrations and spins.", "at_the_fermi_level_per_ev_and_atom": 0.53}, "run_times": ["r²SCAN ground state and Kubo–Greenwood sums in our DFT code (100 atoms): 211 s on 16 vCPUs (AMD EPYC)."]}